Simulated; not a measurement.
{"formula": "Ca2CdI6", "space_group": "C2/m", "property": "one free layer's structure and bands, and the energy to peel it off the crystal", "method": {"name": "r²SCAN+rVV10, with HSE06 for the gap that is marked so", "program": "dft", "known_error": "In our tests its exfoliation energies lay within the wide scatter of measurements for three crystals and 35% under the one measurement for a fourth, the gaps of 11 monolayers were on average a fifth narrower than tunnelling spectra give on a substrate (which itself narrows them), and the ionisation energies of three dichalcogenides were within 0.15 eV of the usual values on a substrate, so that with the narrow gaps their affinities came out 0.4 to 0.6 eV too large, while wide-gap BN's ionisation energy was 1.5 eV too small. Those tests were all without HSE06."}, "notes": ["Here k is in the reciprocal vectors of the layer's cell.", "The layer's other figures leave out spin–orbit coupling.", "The shortest contact between the crystal's layers is I–I.", "The layer was relaxed with about 14 Å of vacuum between its images, keeping its symmetry, and wasn't tested for distortions or unstable vibrations. Its cell is converged to about 0.3% by its stress, with any steps made between relaxations in fixed cells.", "The space group and the ground state are the bulk crystal's, as are the sizes of the errors in the later notes, though their warnings about the method hold for the layer too.", "The remaining notes are on the crystal's structure and ground state.", "The gap of a halide in r²SCAN+rVV10 is typically 25 to 35% too narrow, by our tests.", "With spin–orbit coupling a gap in r²SCAN+rVV10 is usually too narrow, so it needn't be nearer the real one than the gap without."], "caution": "Some of these results are doubtful; see the notes after them.", "structure": {"free_layer": {"layer_group_in_its_standard_setting": "c2/m11", "cell": {"a": 4.384, "b": 11.62, "gamma": 100.87}, "columns": ["element", "x", "y", "height_Å"], "atoms": [["Ca", 0.3347, 0.6694, -0.005], ["Ca", 0.6653, 0.3306, 0.005], ["Cd", 0.0, 0.0, 0.0], ["I", 0.2222, 0.4443, -1.798], ["I", 0.893, 0.786, -1.77], ["I", 0.5513, 0.1027, -1.722], ["I", 0.4487, 0.8973, 1.722], ["I", 0.107, 0.214, 1.77], ["I", 0.7779, 0.5557, 1.798]], "relaxed_in": "r²SCAN+rVV10"}, "bulk_crystal": {"cell": {"a": 15.895, "b": 4.384, "c": 10.331, "beta": 103.98}, "sites": [["Ca", "4i", 0.3349, 0, 0.6692], ["Cd", "2a", 0, 0, 0], ["I", "4i", 0.0226, 0, 0.2985], ["I", "4i", 0.3075, 0, 0.3592], ["I", "4i", 0.366, 0, 0.9792]], "relaxed_in": "r²SCAN+rVV10", "starting_structure": "a calculated one from the Alexandria database"}}, "values": {"exfoliation_energy_meV_per_Å2": 10.9, "exfoliation_energy_meV_per_atom": 61, "layer_band_gap_eV": 3.3, "layer_gap_is_direct": false, "layer_least_direct_gap_eV": 3.42, "layer_valence_top_at": "k = (0, 0.5)", "layer_conduction_bottom_at": "a point near k = (0.45, 0.27)", "layer_band_gap_hse06_eV": 3.87, "layer_band_gap_with_spin_orbit_eV": 3.03, "layer_ionisation_energy_eV": 6.9, "layer_electron_affinity_eV": 3.6, "layer_magnetic_order": "none", "layer_thickness_between_outermost_nuclei_Å": 3.6, "layer_strain_when_freed_percent": 0.0, "layer_spacing_in_the_crystal_Å": 6.98, "shortest_contact_between_layers_Å": 4.23}, "ground_state": {"method": "r²SCAN+rVV10", "program": "dft", "energy_above_hull_meV_per_atom": 10, "magnetic_order": "none"}, "notes_on_the_results": {"notes": ["Where the edges lie is less sure than the gap, since other valleys may come close.", "In HSE06, by the DFT code, at the same positions and without spin–orbit coupling, the layer's gap is 3.87 eV, direct or nearly so. The crystal's gap in HSE06 is 3.42 eV.", "In the DFT code's r²SCAN+rVV10, the layer's gap is 3.03 eV with spin–orbit coupling and 3.30 eV without."]}, "run_times": {"this_property": ["r²SCAN+rVV10 single point, 10 runs (9 atoms): from 15 s (10 k-points, cell with vacuum) to 26 s (12 k-points, cell with vacuum) on 4 vCPUs (Intel Xeon), summing to 3.6 min.", "r²SCAN+rVV10 relaxation in a fixed cell, 3 runs (9 atoms, 12 k-points, cell with vacuum, 4 steps): 9 to 18 s each on 16 vCPUs (Intel Xeon), summing to 40 s.", "r²SCAN+rVV10 single point with band energies, 10 runs (9 atoms, 12 k-points, cell with vacuum): from 13 s (bands at 15 k-points) to 50 s (bands at 56 k-points) on 16 vCPUs, summing to 4.1 min.", "HSE06 single point with band energies (9 atoms, 10 k-points, bands at 7 k-points, cell with vacuum): 40 s on 32 vCPUs (Intel Xeon).", "HSE06 single point with band energies (9 atoms, 36 k-points, bands at 2 k-points): 34 s on 16 vCPUs (Intel Xeon).", "r²SCAN+rVV10+SOC single point with band energies, 2 runs (9 atoms, 10 k-points, cell with vacuum): 13 s (bands at 11 k-points) and 34 s (with a search for the band edges over many further k-points) on 16 vCPUs.", "Together these used 2.2 vCPU-hours."]}}